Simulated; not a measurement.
{"formula": "CsInCl3", "space_group": "I4/m", "property": "relaxed structure and ground state", "method": {"name": "vdW-DF-cx", "program": "VASP 6.6.1", "in_general": "The crystal is relaxed with density functional theory in VASP, a plane-wave PAW code, using vdW-DF-cx, a nonlocal van der Waals functional, with spin. DFT starts from a learned potential's guess (PET-MAD or PET-OMat) where that lies near the starting structure, and from the starting structure too where the guess goes far. A few collinear magnetic orders are tried wherever a moment survives, and the relaxation keeps the starting symmetry unless such an order lowers it. All this is at 0 K, for perfectly ordered crystals, without zero-point energy, spin–orbit coupling or a Hubbard U. VASP gives the energies, forces and stresses, and our own optimiser moves the atoms and the cell, with the stress corrected for the finite cutoff."}, "values": {"volume_Å3_per_atom": 31.38, "density_g_per_cm3": 3.75, "formation_energy_eV_per_atom": -1.627, "band_gap_eV": 1.79, "least_direct_gap_eV": 1.91, "magnetic_order": "none"}, "structure": {"cell": {"a": 16.895, "c": 10.993}, "sites": [["Cs", "4d", 0, 0.5, 0.25], ["Cs", "16i", 0.1088, 0.2123, 0.2196], ["In", "2a", 0, 0, 0], ["In", "2b", 0, 0, 0.5], ["In", "8h", 0.0924, 0.6934, 0], ["In", "8h", 0.2472, 0.4165, 0], ["Cl", "4e", 0, 0, 0.2701], ["Cl", "8h", 0.0487, 0.8369, 0], ["Cl", "8h", 0.0504, 0.352, 0], ["Cl", "8h", 0.1375, 0.5527, 0], ["Cl", "8h", 0.2361, 0.7407, 0], ["Cl", "8h", 0.3635, 0.5638, 0], ["Cl", "16i", 0.0937, 0.6994, 0.2337]], "relaxed_in": "vdW-DF-cx", "starting_structure": "a calculated one from the Open Quantum Materials Database", "before_relaxation": {"space_group": "I4/m", "cell": {"a": 17.144, "c": 11.125}, "sites": [["Cs", "4d", 0, 0.5, 0.25], ["Cs", "16i", 0.1081, 0.2121, 0.2206], ["In", "2a", 0, 0, 0], ["In", "2b", 0, 0, 0.5], ["In", "8h", 0.0928, 0.6943, 0], ["In", "8h", 0.244, 0.4163, 0], ["Cl", "4e", 0, 0, 0.2711], ["Cl", "8h", 0.0482, 0.8363, 0], ["Cl", "8h", 0.0486, 0.351, 0], ["Cl", "8h", 0.1374, 0.5544, 0], ["Cl", "8h", 0.2351, 0.7421, 0], ["Cl", "8h", 0.3642, 0.5626, 0], ["Cl", "16i", 0.0942, 0.6995, 0.2325]]}}, "notes_on_the_results": {"notes": ["Relaxed CsInCl₃: space group I4/m, 50 atoms in the primitive cell, 31.38 Å³ per atom, 3.75 g/cm³", "Neighbours: Cs1 has 12 Cl (4 at 3.71, 4 at 3.73 and 4 at 3.81 Å) [CsCl₁₂ cuboctahedron]. Cs2 has 11 Cl at 3.42 to 4.10 Å. In1 has 6 Cl (4 at 2.88 and 2 at 2.97 Å) [InCl₆ octahedron]. In2 and In3 have 6 Cl at 2.50 to 2.57 Å [InCl₆ octahedron]. In4 has 7 Cl at 2.95 to 3.50 Å [distorted InCl₇ pentagonal bipyramid]. Cl1, Cl2, Cl4 and Cl7 have 2 In (1 at 2.50 to 2.57 and 1 at 2.88 to 3.04 Å) (159 to 180° apart) and 4 Cs at 3.65 to 4.10 Å. Cl3 has 2 In at 2.53 and 3.50 Å and 4 Cs (2 at 3.52 and 2 at 3.81 Å). Cl5 has 2 In at 2.56 and 3.05 Å (166° apart) and 4 Cs (2 at 3.53 and 2 at 3.90 Å). Cl6 has 3 In (1 at 2.55, 1 at 3.17 and 1 at 3.32 Å) and 2 Cs at 3.42 Å.", "Formation energy: −1.627 eV per atom, from bcc Cs (space group Im-3m), tetragonal In (space group I4/mmm) and Cl₂ molecules.", "Magnetism: no moments survive from a start with parallel spins.", "Band gap (vdW-DF-cx): 1.79 eV, indirect, from the zone-boundary point k = (0.5, 0.5, 0) to the zone-boundary point k = (0.5, 0, 0.5). The least direct gap is 1.91 eV, at the zone-boundary point k = (0.5, 0, 0.5). Here k is in the reciprocal axes of the conventional cell."]}, "run_times": {"this_calculation": ["The learned potential PET-MAD, first guess at the structure, which DFT may not use (50 atoms): 18 s on 4 vCPUs (AMD EPYC).", "VASP, vdW-DF-cx single point (50 atoms, 4 k-points, spin-polarised, light settings): 8.6 min on 32 vCPUs (AMD EPYC).", "The learned potential PET-OMat, finite-difference Hessian to precondition DFT's relaxation, 2 runs (50 atoms): 13 to 15 s each on 4 vCPUs (Intel Xeon).", "VASP, vdW-DF-cx relaxation, 2 runs (50 atoms): 40 min (4 k-points, 6 steps) and 42 min (3×3×3 k-mesh, 3 steps) on 32 vCPUs (AMD EPYC).", "VASP, vdW-DF-cx single point with band energies (50 atoms, 3×3×3 k-mesh, bands at 73 k-points): 88 min on 32 vCPUs (AMD EPYC).", "Together these used 96 vCPU-hours."]}}